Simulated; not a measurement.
{"series": "Crystals in I4/mmm with 2 Si, 1 Y and 2 X in the primitive cell: Hall coefficients", "what_changes": "the element X, and at times its site or the structure's type", "about": "These values are gathered from the members' own records, and the series may have further members that aren't given here. A pair of members is compared in the methods that have both. The methods disagree on it if two put it in opposite orders, each by more than any stated margin, and it's otherwise too close to tell if one is within that margin. Signs are counted likewise. A percentage is null where the mean size is within the margin. Agreement between methods doesn't show that they're right.", "quantities": [{"quantity": "the mean weak-field Hall coefficient at 295 K, for equal mean free paths, in 1e-10 m³/C", "methods_and_checks": ["Plane-wave PAW DFT, on perfect crystals at zero pressure, some of which may really be disordered, or stable only at another pressure or temperature. The main method is r²SCAN. Every method takes the main one's 0 K lattice. The transport is semiclassical, and the scattering isn't calculated: all states are assumed to have equal paths. The mean is a third of the Hall tensor's trace, and is negative for electrons. Our Hall coefficients missed their lab check, which was fixed beforehand for equal paths. In 15 nonmagnetic compounds at room temperature, two of them silicides and none an aluminide, the main method's differed from the measured ones by a median 59%, with one sign wrong, and 5 of 14 elements' signs were wrong too. For equal times the compounds' differed by 57%, with no sign wrong. With the phonons' own scattering they differed by 39%, with no sign wrong, in the 14 that gave a value. Most of the measurements are of films or were read off figures, and three doubtful ones were left out. Other studies of three of our worst misses, which we looked for only afterwards, differ from those used by up to tenfold and lie nearer to ours, so these figures may overstate our errors up to twofold."], "members": [{"member": "YCo2Si2 (I4/mmm)", "note": "For a field along at least one axis, the Hall coefficient's sign depends on the scattering.", "r²SCAN": 1.17, "PBEsol": 1.07, "LAK": 2.54, "HSE06": 2.64, "r²SCAN with spin–orbit coupling": 1.17}, {"member": "YNi2Si2 (I4/mmm)", "note": "The mean Hall coefficient's sign depends on the scattering: r²SCAN's for equal paths is the opposite of that for equal times, and so may be wrong. In r²SCAN its bands' parts of the mean Hall coefficient for equal paths nearly cancel, so unequal scattering could change even its sign.", "r²SCAN": -0.079, "PBEsol": -0.024, "LAK": -0.19, "HSE06": -0.04, "r²SCAN with spin–orbit coupling": -0.097}, {"member": "YCu2Si2 (I4/mmm)", "r²SCAN": 3.29, "PBEsol": 3.1, "LAK": 3.43, "HSE06": 3.39, "r²SCAN with spin–orbit coupling": 3.3}, {"member": "YRu2Si2 (I4/mmm)", "r²SCAN": 1.72, "PBEsol": 1.39, "LAK": 1.67, "HSE06": 1.68, "r²SCAN with spin–orbit coupling": 1.73}, {"member": "YRh2Si2 (I4/mmm)", "r²SCAN": 3.82, "PBEsol": 3.1, "LAK": 4.21, "HSE06": 3.46, "r²SCAN with spin–orbit coupling": 3.78}, {"member": "YPd2Si2 (I4/mmm)", "note": "In r²SCAN its bands' parts of the mean Hall coefficient for equal paths nearly cancel, so unequal scattering could change even its sign.", "r²SCAN": 0.523, "PBEsol": 0.594, "LAK": 0.51, "HSE06": 0.545, "r²SCAN with spin–orbit coupling": 0.52}, {"member": "YIr2Si2 (I4/mmm)", "r²SCAN": 3.67, "PBEsol": 3.83, "LAK": 3.5, "HSE06": 2.93, "r²SCAN with spin–orbit coupling": 3.58}, {"member": "YPt2Si2 (I4/mmm)", "r²SCAN": 1.01, "PBEsol": 1.04, "LAK": 1.08, "HSE06": 1.07, "r²SCAN with spin–orbit coupling": 1.34}, {"member": "YAu2Si2 (I4/mmm)", "r²SCAN": 3.54, "PBEsol": 3.26, "LAK": 3.73, "HSE06": 3.77, "r²SCAN with spin–orbit coupling": 3.75}], "agreement": {"margin": 0.05, "all methods": {"on_each_member's_sign": {"agree": 8, "disagree": 0, "too_close_to_tell": 1}, "on_each_pair's_order": {"agree": 29, "disagree": 6, "too_close_to_tell": 1}}, "PBEsol against r²SCAN": {"on_each_member's_sign": {"agree": 8, "disagree": 0, "too_close_to_tell": 1}, "on_each_pair's_order": {"agree": 32, "disagree": 2, "too_close_to_tell": 2}, "mean_difference": -0.145, "mean_absolute_difference_as_percent_of_the_mean_size": 10.3, "mean_absolute_difference_in_changes_between_members_as_percent_of_their_mean_size": 17.4}, "LAK against r²SCAN": {"on_each_member's_sign": {"agree": 9, "disagree": 0}, "on_each_pair's_order": {"agree": 34, "disagree": 2}, "mean_difference": 0.202, "mean_absolute_difference_as_percent_of_the_mean_size": 13.3, "mean_absolute_difference_in_changes_between_members_as_percent_of_their_mean_size": 25.8}, "HSE06 against r²SCAN": {"on_each_member's_sign": {"agree": 8, "disagree": 0, "too_close_to_tell": 1}, "on_each_pair's_order": {"agree": 32, "disagree": 4}, "mean_difference": 0.0868, "mean_absolute_difference_as_percent_of_the_mean_size": 16.3, "mean_absolute_difference_in_changes_between_members_as_percent_of_their_mean_size": 33.9}, "r²SCAN with spin–orbit coupling against r²SCAN": {"on_each_member's_sign": {"agree": 9, "disagree": 0}, "on_each_pair's_order": {"agree": 33, "disagree": 2, "too_close_to_tell": 1}, "mean_difference": 0.0454, "mean_absolute_difference_as_percent_of_the_mean_size": 3.8, "mean_absolute_difference_in_changes_between_members_as_percent_of_their_mean_size": 7.8}}}, {"quantity": "the mean weak-field Hall coefficient at 295 K, for equal relaxation times, in 1e-10 m³/C", "methods_and_checks": ["Plane-wave PAW DFT, on perfect crystals at zero pressure, some of which may really be disordered, or stable only at another pressure or temperature. The main method is r²SCAN. Every method takes the main one's 0 K lattice. The transport is semiclassical, and the scattering isn't calculated: all states are assumed to have equal times. The mean is a third of the Hall tensor's trace, and is negative for electrons. Our Hall coefficients missed their lab check, which was fixed beforehand for equal paths. In 15 nonmagnetic compounds at room temperature, two of them silicides and none an aluminide, the main method's differed from the measured ones by a median 59%, with one sign wrong, and 5 of 14 elements' signs were wrong too. For equal times the compounds' differed by 57%, with no sign wrong. With the phonons' own scattering they differed by 39%, with no sign wrong, in the 14 that gave a value. Most of the measurements are of films or were read off figures, and three doubtful ones were left out. Other studies of three of our worst misses, which we looked for only afterwards, differ from those used by up to tenfold and lie nearer to ours, so these figures may overstate our errors up to twofold."], "members": [{"member": "YCo2Si2 (I4/mmm)", "note": "For a field along at least one axis, the Hall coefficient's sign depends on the scattering.", "r²SCAN": 4.58, "PBEsol": 4.32, "LAK": 4.33, "HSE06": 3.57, "r²SCAN with spin–orbit coupling": 4.57}, {"member": "YNi2Si2 (I4/mmm)", "note": "The mean Hall coefficient's sign depends on the scattering: r²SCAN's for equal paths is the opposite of that for equal times, and so may be wrong. In r²SCAN its bands' parts of the mean Hall coefficient for equal paths nearly cancel, so unequal scattering could change even its sign.", "r²SCAN": 0.421, "PBEsol": 0.455, "LAK": 0.404, "HSE06": 0.522, "r²SCAN with spin–orbit coupling": 0.463}, {"member": "YCu2Si2 (I4/mmm)", "r²SCAN": 1.53, "PBEsol": 1.84, "LAK": 1.35, "HSE06": 1.25, "r²SCAN with spin–orbit coupling": 1.52}, {"member": "YRu2Si2 (I4/mmm)", "r²SCAN": 2.13, "PBEsol": 2.08, "LAK": 2.03, "HSE06": 1.79, "r²SCAN with spin–orbit coupling": 2.09}, {"member": "YRh2Si2 (I4/mmm)", "r²SCAN": 6.88, "PBEsol": 6.39, "LAK": 6.86, "HSE06": 6.51, "r²SCAN with spin–orbit coupling": 6.58}, {"member": "YPd2Si2 (I4/mmm)", "note": "In r²SCAN its bands' parts of the mean Hall coefficient for equal paths nearly cancel, so unequal scattering could change even its sign.", "r²SCAN": 0.27, "PBEsol": 0.384, "LAK": 0.218, "HSE06": 0.153, "r²SCAN with spin–orbit coupling": 0.316}, {"member": "YIr2Si2 (I4/mmm)", "r²SCAN": 5.28, "PBEsol": 5.33, "LAK": 5.13, "HSE06": 4.51, "r²SCAN with spin–orbit coupling": 5.19}, {"member": "YPt2Si2 (I4/mmm)", "r²SCAN": 0.715, "PBEsol": 0.851, "LAK": 0.718, "HSE06": 0.637, "r²SCAN with spin–orbit coupling": 1.01}, {"member": "YAu2Si2 (I4/mmm)", "r²SCAN": 1.52, "PBEsol": 1.71, "LAK": 1.47, "HSE06": 1.38, "r²SCAN with spin–orbit coupling": 1.54}], "agreement": {"margin": 0.05, "all methods": {"on_each_member's_sign": {"agree": 9, "disagree": 0}, "on_each_pair's_order": {"agree": 35, "disagree": 1}}, "PBEsol against r²SCAN": {"on_each_member's_sign": {"agree": 9, "disagree": 0}, "on_each_pair's_order": {"agree": 35, "disagree": 0, "too_close_to_tell": 1}, "mean_difference": 0.00378, "mean_absolute_difference_as_percent_of_the_mean_size": 7.0, "mean_absolute_difference_in_changes_between_members_as_percent_of_their_mean_size": 10.1}, "LAK against r²SCAN": {"on_each_member's_sign": {"agree": 9, "disagree": 0}, "on_each_pair's_order": {"agree": 35, "disagree": 0, "too_close_to_tell": 1}, "mean_difference": -0.0907, "mean_absolute_difference_as_percent_of_the_mean_size": 3.5, "mean_absolute_difference_in_changes_between_members_as_percent_of_their_mean_size": 3.7}, "HSE06 against r²SCAN": {"on_each_member's_sign": {"agree": 9, "disagree": 0}, "on_each_pair's_order": {"agree": 35, "disagree": 0, "too_close_to_tell": 1}, "mean_difference": -0.334, "mean_absolute_difference_as_percent_of_the_mean_size": 13.7, "mean_absolute_difference_in_changes_between_members_as_percent_of_their_mean_size": 14.6}, "r²SCAN with spin–orbit coupling against r²SCAN": {"on_each_member's_sign": {"agree": 9, "disagree": 0}, "on_each_pair's_order": {"agree": 35, "disagree": 0, "too_close_to_tell": 1}, "mean_difference": -0.00522, "mean_absolute_difference_as_percent_of_the_mean_size": 3.7, "mean_absolute_difference_in_changes_between_members_as_percent_of_their_mean_size": 6.0}}}, {"quantity": "the transverse magnetoresistance at 295 K, in 10 T and for a path of 10 nm, in %", "methods_and_checks": ["Plane-wave PAW DFT, on perfect crystals at zero pressure, some of which may really be disordered, or stable only at another pressure or temperature. The main method is r²SCAN. Every method takes the main one's 0 K lattice. The transport is semiclassical, and the scattering isn't calculated: all states are assumed to have equal paths. It's a mean over three axes at right angles, and has no lab check."], "members": [{"member": "YCo2Si2 (I4/mmm)", "r²SCAN": 0.56, "PBEsol": 0.6, "LAK": 0.31, "HSE06": 0.26, "r²SCAN with spin–orbit coupling": 0.54}, {"member": "YNi2Si2 (I4/mmm)", "r²SCAN": 0.84, "PBEsol": 0.84, "LAK": 0.88, "HSE06": 0.88, "r²SCAN with spin–orbit coupling": 0.78}, {"member": "YCu2Si2 (I4/mmm)", "r²SCAN": 0.73, "PBEsol": 0.7, "LAK": 0.78, "HSE06": 0.77, "r²SCAN with spin–orbit coupling": 0.73}, {"member": "YRu2Si2 (I4/mmm)", "r²SCAN": 0.36, "PBEsol": 0.45, "LAK": 0.37, "HSE06": 0.34, "r²SCAN with spin–orbit coupling": 0.35}, {"member": "YRh2Si2 (I4/mmm)", "r²SCAN": 0.9, "PBEsol": 1.0, "LAK": 0.78, "HSE06": 0.49, "r²SCAN with spin–orbit coupling": 0.84}, {"member": "YPd2Si2 (I4/mmm)", "r²SCAN": 0.76, "PBEsol": 0.75, "LAK": 0.73, "HSE06": 0.69, "r²SCAN with spin–orbit coupling": 0.67}, {"member": "YIr2Si2 (I4/mmm)", "r²SCAN": 0.48, "PBEsol": 0.58, "LAK": 0.42, "HSE06": 0.28, "r²SCAN with spin–orbit coupling": 0.45}, {"member": "YPt2Si2 (I4/mmm)", "r²SCAN": 0.87, "PBEsol": 0.84, "LAK": 0.88, "HSE06": 0.9, "r²SCAN with spin–orbit coupling": 0.7}, {"member": "YAu2Si2 (I4/mmm)", "r²SCAN": 0.73, "PBEsol": 0.69, "LAK": 0.77, "HSE06": 0.79, "r²SCAN with spin–orbit coupling": 0.77}], "agreement": {"margin": 0.01, "all methods": {"on_each_member's_sign": {"agree": 9, "disagree": 0}, "on_each_pair's_order": {"agree": 21, "disagree": 13, "too_close_to_tell": 2}}, "PBEsol against r²SCAN": {"on_each_member's_sign": {"agree": 9, "disagree": 0}, "on_each_pair's_order": {"agree": 34, "disagree": 0, "too_close_to_tell": 2}, "mean_difference": 0.0244, "mean_absolute_difference_as_percent_of_the_mean_size": 7.1, "mean_absolute_difference_in_changes_between_members_as_percent_of_their_mean_size": 31.6}, "LAK against r²SCAN": {"on_each_member's_sign": {"agree": 9, "disagree": 0}, "on_each_pair's_order": {"agree": 26, "disagree": 6, "too_close_to_tell": 4}, "mean_difference": -0.0344, "mean_absolute_difference_as_percent_of_the_mean_size": 9.8, "mean_absolute_difference_in_changes_between_members_as_percent_of_their_mean_size": 49.0}, "HSE06 against r²SCAN": {"on_each_member's_sign": {"agree": 9, "disagree": 0}, "on_each_pair's_order": {"agree": 25, "disagree": 10, "too_close_to_tell": 1}, "mean_difference": -0.0922, "mean_absolute_difference_as_percent_of_the_mean_size": 18.8, "mean_absolute_difference_in_changes_between_members_as_percent_of_their_mean_size": 88.8}, "r²SCAN with spin–orbit coupling against r²SCAN": {"on_each_member's_sign": {"agree": 9, "disagree": 0}, "on_each_pair's_order": {"agree": 29, "disagree": 5, "too_close_to_tell": 2}, "mean_difference": -0.0444, "mean_absolute_difference_as_percent_of_the_mean_size": 7.7, "mean_absolute_difference_in_changes_between_members_as_percent_of_their_mean_size": 31.9}}}]}